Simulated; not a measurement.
{"material": "amorphous SiO₂/largely crystalline HfO₂ with an oxide layer of 50% Pr and 50% Zr", "family": "dipole layers between amorphous silica and largely crystalline hafnia", "design": {"dopant": "Zr", "codopant": "Pr", "share": 50}, "added_cations_1e14_per_cm2": {"Pr": 3.63, "Zr": 3.63}, "method": "Learned potentials made this structure. NEP89 quenched the two films, and PET-MAD relaxed them, and then, with every mass set to 25 u, melted the middle of the stack at 5000 K, held it at 3200 K for 4.5 ps, cooled it to 1400 K in 9 ps and then to 100 K, and relaxed it. r²SCAN in our DFT code at 500 eV (PAW, Γ point, dipole correction) then relaxed it for up to 12 steps, towards 0.12 eV/Å. Atoms tagged 0 stayed where the potentials put them, and those tagged 2 moved as one body. The undoped stacks' and crystalline oxides' values were calculated beforehand in our DFT code, with the same PAW files. A threshold shift is the vacuum step of a blank, which is the same stack with a layer of HfO₂, less this stack's. The learned potential is poor for open 4f shells, so it melted La in place of Pr, and only the DFT relaxation tells the two apart. There Pr is trivalent, with its 4f electrons held in the core, so their levels are left out of the gap.", "check_against_measurements": "This method missed its check: for six elements, differences between mean shifts were 0.32 V off, where 0.25 was allowed and predicting no change gives 0.44. That supports a large change's direction, and not its size. The other quantities are unchecked. No measured shift was compared for Pr. No measured shift was compared for Zr.", "limits": "There is no silicon channel, gate metal or fixed charge, and the layer was put at the interface by hand. The potentials have no explicit long-range electrostatics. PET-MAD's energies favour large dipoles more than r²SCAN's do, so it probably exaggerates differences between layers. The slab's free faces can set its gap. The melt's height is fixed by an assumed volume for each oxide, which the added thickness mostly repeats.", "note": "This is one small glass. Its step scatters from glass to glass by 0.6 to 1.2 V, depending on the layer, so only the mean of many is a prediction. A state's shares are as our DFT code divides it among the atoms, and another division would give other shares.", "caution": "Some of these results are doubtful; see the notes after them.", "zero_of_the_shifts": "The blank only adds HfO₂ to HfO₂, which should shift nothing, yet its vacuum step lies 0.26 ± 0.05 V from that of the stack with no layer, for an unknown cause. So the zero of these shifts is unsure by about that much, and those from the blank were mostly more negative than the measured ones.", "threshold_shift_of_all_cells_V": {"mean": -0.477, "standard_error": 0.066, "cells": 127, "mean_from_the_stack_with_no_layer": -0.214}, "r2SCAN": {"vacuum_step_hafnia_less_silica_eV": -1.875, "slab_gap_eV": 4.02, "highest_filled_state_shares": {"O": 0.95, "Si": 0.0, "Hf": 0.02, "Zr": 0.02, "Pr": 0.01}, "lowest_empty_state_shares": {"O": 0.41, "Si": 0.0, "Hf": 0.58, "Zr": 0.0, "Pr": 0.01}, "threshold_shift_V": 0.23, "largest_force_left_eV_per_angstrom": 0.102, "dopants": {"Pr": {"effective_coordination_number": 5.53, "oxygen_bond_angstrom": 2.452, "share_of_its_oxygens_on_Si": 0.18, "share_of_its_oxygens_on_Hf": 0.47}, "Zr": {"effective_coordination_number": 4.98, "oxygen_bond_angstrom": 2.074, "share_of_its_oxygens_on_Si": 0.11, "share_of_its_oxygens_on_Hf": 0.5}}, "Si_O_Si_bridges": 46, "oxygens_on_one_Si": 4, "O_O_bonds": 0}, "structure_from_the_learned_potentials": {"cell_angstrom": [10.5, 10.5, 29.0], "elements": "O Si Si O O Si Si O O Si O O Si O O O O O Si O O O O O O O O O Si O O Si O O O Si Si O O O Si O O O Si O O Si O O Si Si Si O Si O O O O Si O O Si Si Si O Si Si O O O O O O Hf O Hf Hf O O O O Hf Hf O Hf O O O O O O Hf Hf O O Hf Hf O O Hf O O Hf Hf O O O O Hf Hf O O Hf O O Hf O O O O O Hf O O Hf O Hf O Hf O O O O Hf O O O Hf O O O O Hf O Zr O O Zr Zr O O Pr Zr O Pr O O O Pr Pr O O O O O", "tags": "0111010000010110100011110101010100000000111101111010001110010101110110011122112221212211122212112211221222211112112111221212121112222212112211211111111111111111111111", "positions_angstrom": [[0.079, 10.281, 7.51], [5.873, 4.075, 12.975], [6.921, 5.758, 10.744], [1.023, 3.639, 9.629], [1.404, 2.57, 7.306], [6.848, 3.3, 9.014], [5.028, 10.358, 6.874], [2.867, 2.865, 5.196], [10.083, 4.404, 7.529], [9.795, 4.608, 5.918], [2.537, 8.238, 8.278], [8.168, 2.797, 9.863], [1.362, 2.436, 5.684], [9.086, 9.003, 11.641], [4.611, 0.52, 10.848], [9.0, 10.304, 5.351], [7.995, 6.951, 10.477], [5.268, 10.115, 8.453], [1.043, 3.939, 8.106], [8.203, 4.44, 5.567], [8.675, 9.127, 9.019], [5.599, 6.559, 11.201], [0.122, 2.506, 11.602], [0.72, 8.827, 10.122], [4.459, 1.349, 6.57], [0.963, 9.619, 12.766], [0.972, 0.906, 5.294], [4.223, 8.448, 10.193], [0.024, 10.211, 5.872], [1.516, 4.665, 11.95], [4.045, 9.175, 6.341], [4.553, 2.145, 10.906], [6.815, 3.069, 7.35], [0.403, 8.743, 5.351], [2.076, 5.134, 7.711], [9.358, 0.05, 8.562], [3.682, 5.298, 7.933], [0.218, 3.483, 5.157], [10.279, 6.094, 5.468], [7.656, 1.917, 5.231], [4.166, 6.887, 10.599], [1.842, 6.944, 14.7], [7.069, 4.74, 12.021], [2.948, 2.567, 11.002], [0.621, 7.326, 6.091], [3.913, 5.688, 9.504], [5.255, 2.762, 12.229], [5.188, 9.74, 10.029], [6.64, 9.319, 10.619], [2.228, 7.192, 5.88], [0.194, 8.725, 11.702], [4.264, 2.882, 6.042], [7.805, 0.562, 6.096], [8.265, 0.832, 7.641], [9.17, 1.979, 10.93], [5.456, 2.653, 9.626], [6.79, 4.904, 9.363], [6.435, 10.212, 6.092], [4.238, 3.925, 7.299], [1.508, 6.204, 11.46], [4.31, 6.599, 7.179], [1.275, 6.388, 9.861], [3.308, 7.849, 6.889], [1.47, 3.263, 11.11], [1.137, 7.754, 8.968], [9.737, 0.836, 9.902], [7.058, 3.302, 5.779], [8.077, 8.592, 10.436], [3.027, 6.767, 11.776], [5.545, 3.432, 5.162], [0.199, 7.421, 7.676], [8.37, 1.655, 12.278], [9.835, 7.259, 20.139], [8.782, 6.968, 16.31], [4.293, 3.754, 22.317], [0.411, 3.756, 23.791], [6.068, 8.974, 19.779], [3.46, 7.451, 18.364], [5.708, 5.508, 21.834], [3.178, 5.503, 22.029], [2.852, 0.252, 23.839], [7.102, 7.219, 19.768], [6.956, 2.002, 23.417], [0.566, 5.456, 19.785], [8.43, 5.504, 22.029], [6.957, 9.002, 23.417], [2.002, 4.331, 16.837], [9.874, 1.982, 18.165], [3.76, 7.338, 16.446], [8.102, 7.252, 23.841], [5.662, 3.756, 23.789], [5.705, 2.006, 21.832], [3.407, 3.73, 18.187], [1.708, 9.001, 23.419], [8.372, 3.868, 16.341], [7.365, 1.902, 18.165], [1.707, 5.502, 23.42], [4.294, 7.254, 22.318], [9.863, 5.443, 18.184], [6.66, 3.562, 14.332], [1.707, 2.003, 23.417], [0.411, 0.256, 23.79], [4.571, 3.652, 20.114], [9.544, 3.753, 22.317], [9.543, 7.255, 22.317], [0.41, 7.258, 23.793], [0.456, 2.007, 21.834], [9.851, 9.048, 18.215], [9.833, 0.266, 20.174], [8.596, 7.312, 18.227], [5.878, 5.494, 19.716], [3.18, 9.002, 22.029], [1.791, 7.031, 19.487], [8.517, 3.672, 18.376], [8.102, 0.252, 23.84], [7.086, 3.774, 19.874], [8.569, 0.259, 18.598], [5.032, 3.855, 16.572], [2.852, 7.25, 23.842], [3.179, 2.005, 22.028], [7.123, 5.453, 17.997], [8.429, 9.004, 22.029], [3.339, 0.232, 18.439], [2.853, 3.752, 23.843], [4.267, 5.555, 18.447], [9.543, 0.254, 22.316], [4.648, 1.93, 18.094], [5.961, 2.007, 19.726], [7.147, 0.228, 20.041], [4.292, 0.254, 22.316], [5.66, 0.258, 23.79], [0.458, 5.508, 21.835], [8.429, 2.005, 22.027], [5.66, 7.257, 23.792], [0.73, 8.973, 19.656], [0.457, 9.007, 21.833], [1.825, 0.288, 19.901], [4.571, 0.3, 20.146], [6.958, 5.502, 23.419], [5.708, 9.006, 21.834], [4.594, 7.348, 20.194], [4.755, 9.057, 18.26], [8.103, 3.752, 23.842], [0.753, 2.03, 19.653], [5.954, 6.669, 15.276], [4.938, 1.863, 15.863], [3.196, 2.191, 14.903], [4.693, 5.051, 13.47], [6.624, 4.971, 16.008], [1.46, 2.404, 15.837], [0.11, 3.491, 14.846], [7.36, 9.115, 18.001], [8.695, 2.035, 14.474], [3.846, 6.672, 14.457], [0.456, 0.755, 15.42], [1.965, 9.452, 14.776], [6.512, 0.766, 15.37], [9.816, 3.701, 20.16], [2.139, 9.079, 18.1], [0.154, 5.631, 15.727], [5.713, 8.985, 15.934], [0.392, 7.131, 12.164], [3.892, 0.112, 16.365], [4.151, 8.569, 14.11], [1.852, 3.857, 19.612], [2.113, 1.89, 17.918]]}, "structure_after_r2SCAN": {"cell_angstrom": [10.5, 10.5, 29.0], "elements": "O Si Si O O Si Si O O Si O O Si O O O O O Si O O O O O O O O O Si O O Si O O O Si Si O O O Si O O O Si O O Si O O Si Si Si O Si O O O O Si O O Si Si Si O Si Si O O O O O O Hf O Hf Hf O O O O Hf Hf O Hf O O O O O O Hf Hf O O Hf Hf O O Hf O O Hf Hf O O O O Hf Hf O O Hf O O Hf O O O O O Hf O O Hf O Hf O Hf O O O O Hf O O O Hf O O O O Hf O Zr O O Zr Zr O O Pr Zr O Pr O O O Pr Pr O O O O O", "tags": "0111010000010110100011110101010100000000111101111010001110010101110110011122112221212211122212112211221222211112112111221212121112222212112211211111111111111111111111", "positions_angstrom": [[0.079, 10.281, 7.51], [6.031, 3.938, 12.789], [6.983, 5.745, 10.656], [1.031, 3.617, 9.627], [1.404, 2.57, 7.306], [6.842, 3.286, 8.987], [5.028, 10.358, 6.874], [2.867, 2.865, 5.196], [10.083, 4.404, 7.529], [9.795, 4.608, 5.918], [2.537, 8.238, 8.278], [8.182, 2.8, 9.809], [1.362, 2.436, 5.684], [9.101, 8.933, 11.662], [4.574, 0.455, 10.819], [9.0, 10.304, 5.351], [8.045, 6.937, 10.389], [5.268, 10.115, 8.453], [1.043, 3.939, 8.106], [8.203, 4.44, 5.567], [8.684, 9.144, 9.032], [5.671, 6.542, 11.165], [0.121, 2.517, 11.609], [0.704, 8.791, 10.118], [4.459, 1.349, 6.57], [1.02, 9.575, 12.723], [0.972, 0.906, 5.294], [4.263, 8.391, 10.126], [0.024, 10.211, 5.872], [1.58, 4.655, 11.914], [4.045, 9.175, 6.341], [4.571, 2.078, 10.842], [6.815, 3.069, 7.35], [0.403, 8.743, 5.351], [2.076, 5.134, 7.711], [9.358, 0.05, 8.562], [3.682, 5.298, 7.933], [0.218, 3.483, 5.157], [10.279, 6.094, 5.468], [7.656, 1.917, 5.231], [4.236, 6.847, 10.553], [2.208, 6.974, 14.47], [7.201, 4.684, 11.875], [2.981, 2.544, 11.002], [0.621, 7.326, 6.091], [3.949, 5.632, 9.502], [5.415, 2.6, 12.112], [5.206, 9.701, 10.011], [6.654, 9.29, 10.622], [2.228, 7.192, 5.88], [0.22, 8.678, 11.705], [4.264, 2.882, 6.042], [7.805, 0.562, 6.096], [8.265, 0.832, 7.641], [9.184, 1.976, 10.859], [5.447, 2.61, 9.558], [6.778, 4.899, 9.287], [6.435, 10.212, 6.092], [4.238, 3.925, 7.299], [1.577, 6.189, 11.432], [4.31, 6.599, 7.179], [1.33, 6.378, 9.844], [3.308, 7.849, 6.889], [1.5, 3.241, 11.102], [1.145, 7.744, 8.959], [9.817, 0.867, 9.85], [7.058, 3.302, 5.779], [8.098, 8.575, 10.432], [3.108, 6.732, 11.743], [5.545, 3.432, 5.162], [0.199, 7.421, 7.676], [8.389, 1.548, 12.157], [10.34, 7.221, 19.608], [8.983, 6.746, 15.8], [4.842, 3.716, 21.779], [0.96, 3.718, 23.253], [6.588, 8.957, 19.238], [3.969, 7.446, 17.882], [6.257, 5.471, 21.296], [3.728, 5.466, 21.491], [3.402, 0.214, 23.302], [7.615, 7.192, 19.267], [7.506, 1.965, 22.879], [1.11, 5.422, 19.244], [8.979, 5.466, 21.491], [7.506, 8.964, 22.879], [2.462, 4.337, 16.41], [10.411, 1.968, 17.648], [4.314, 7.282, 15.997], [8.651, 7.214, 23.303], [6.211, 3.719, 23.251], [6.255, 1.968, 21.294], [3.949, 3.721, 17.666], [2.257, 8.963, 22.881], [8.884, 3.837, 15.834], [7.906, 1.875, 17.645], [2.256, 5.464, 22.882], [4.843, 7.216, 21.78], [10.385, 5.433, 17.647], [6.86, 3.432, 14.111], [2.256, 1.965, 22.879], [0.961, 0.218, 23.252], [5.107, 3.599, 19.587], [10.094, 3.716, 21.779], [10.093, 7.217, 21.779], [0.96, 7.22, 23.255], [1.006, 1.969, 21.296], [10.358, 8.969, 17.633], [10.359, 0.204, 19.614], [9.042, 7.249, 17.728], [6.374, 5.444, 19.208], [3.729, 8.965, 21.491], [2.292, 7.04, 18.982], [9.041, 3.629, 17.883], [8.652, 0.214, 23.302], [7.613, 3.724, 19.376], [9.087, 0.208, 18.046], [5.626, 3.92, 16.285], [3.401, 7.212, 23.304], [3.728, 1.967, 21.49], [7.637, 5.423, 17.564], [8.978, 8.966, 21.491], [3.876, 0.203, 17.886], [3.402, 3.715, 23.305], [4.703, 5.553, 18.044], [10.092, 0.216, 21.778], [5.189, 1.871, 17.571], [6.5, 1.966, 19.194], [7.692, 0.193, 19.502], [4.842, 0.216, 21.778], [6.21, 0.22, 23.252], [1.007, 5.47, 21.297], [8.978, 1.967, 21.489], [6.21, 7.219, 23.255], [1.227, 8.94, 19.091], [1.007, 8.969, 21.295], [2.351, 0.229, 19.351], [5.111, 0.257, 19.616], [7.507, 5.464, 22.881], [6.257, 8.969, 21.296], [5.129, 7.352, 19.676], [5.269, 9.041, 17.724], [8.652, 3.714, 23.304], [1.3, 1.998, 19.128], [6.369, 6.63, 14.66], [5.575, 1.952, 15.414], [3.78, 2.322, 14.609], [4.815, 4.892, 13.195], [7.202, 5.091, 15.559], [1.992, 2.428, 15.42], [0.637, 3.45, 14.398], [7.868, 9.061, 17.478], [9.255, 1.924, 14.213], [4.21, 6.653, 14.045], [0.918, 0.787, 15.09], [2.387, 9.375, 14.571], [7.109, 0.706, 15.053], [10.341, 3.689, 19.627], [2.628, 9.058, 17.498], [0.543, 5.554, 15.253], [6.137, 8.992, 15.367], [0.442, 7.075, 12.159], [4.378, 0.094, 15.824], [4.484, 8.561, 13.657], [2.378, 3.828, 19.138], [2.657, 1.888, 17.455]]}, "notes_on_the_results": {"known_limit": "Where our DFT code holds a lanthanide's 4f shell in the core, it uses pslibrary's PAW files with an added f projector. That projector was set by agreement with VASP, so a repeat in VASP isn't wholly independent. "}, "run_times": ["melt and quench of 2 cells with the learned potential PET-MAD, 64 runs (166 atoms): 2,256 to 5,454 s each on 4 vCPUs (AMD EPYC, Intel Xeon).", "r²SCAN relaxation in our DFT code, 128 runs (166 atoms): 138 to 1,035 s each on 16 vCPUs (AMD EPYC, Intel Xeon).", "HSE06 single point in our DFT code, 4 runs (166 atoms): 427 to 1,024 s each on 16 vCPUs (AMD EPYC, Intel Xeon)."]}